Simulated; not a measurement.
{"formula": "Zr6Rh7Al16", "space_group": "Fm-3m", "property": "a calculation that gave no result", "of": {"calculation": "a search for hops in a learned potential", "settings": {"ion": "Al", "by": "vacancy"}}, "method": {"name": "a search for hops in a learned potential, for the crystal as relaxed in r²SCAN", "program": "UPET 0.3.1, and the DFT code"}, "caution": "The crystal's structure or ground state is in some doubt; see the notes after the results.", "structure": {"cell": {"a": 12.273}, "sites": [["Zr", "24e", 0.3102, 0, 0], ["Rh", "4a", 0, 0, 0], ["Rh", "24d", 0, 0.25, 0.25], ["Al", "32f", 0.1195, 0.1195, 0.1195], ["Al", "32f", 0.3355, 0.3355, 0.3355]], "relaxed_in": "r²SCAN", "starting_structure": "a calculated one from the Materials Project"}, "ground_state": {"method": "r²SCAN", "program": "dft", "energy_above_hull_meV_per_atom": 0, "magnetic_order": "ferromagnetic", "kind_of_order_is_decided_in_this_method": false}, "notes_on_the_results": {"notes": ["No barrier is given for Al by vacancies, since the lowest path that was found between Al's own sites needs a hop of 2.93 Å, while Rh's lie 2.51 Å from them, so that a cycle of jumps through those, which isn't tried, may be lower. So DFT had no sound path to calculate. The search ran in the learned potential PET-OMat, in a supercell of 116 atoms that repeats every 12.3 Å, with the crystal's lattice held. The vacancy and its saddles were then relaxed again in a cell of 232 atoms (17.4 Å), whose energies are given. The vacancy is lowest at Al2. It is 0.34 eV higher at Al1. Energies are counted from the vacancy's lowest form. The vacancy's lowest hops are one from Al1 to Al1, of 2.93 Å along ⟨100⟩, with its saddle at 1.24 eV; one from Al2 to Al1, of 2.76 Å, at 1.42 eV; one from Al2 to Al2, of 2.97 Å along ⟨110⟩, at 1.92 eV. Of 5 candidate hops, 3 were followed to a saddle. As the potential relaxes them, without DFT, the hops that it followed to a saddle cross the crystal in all three directions at 1.42 eV, which fails a check and may be far off. That figure doesn't count as a value. Every barrier, place, length and energy here, but the perfect crystal's, comes from structures that the learned potential relaxed and DFT didn't. Within one search, any second potential only recalculates the energies, with no atom moved, and its figures aren't given here.", "The remaining notes are on the crystal's structure and ground state.", "The magnetic order is undecided, since a rougher run with opposed spins, which are slight within the atomic spheres, ended near or below parallel spins and wasn't followed up. DFT often gives a metal weak moments that the real one lacks, so this one's may not be real."]}, "run_times": {"this_calculation": ["The learned potential PET-OMat, relaxations and nudged elastic bands for a vacancy's hops, then single points of the smaller cell in MACE-MPA-0 (115 atoms, at least 3 paths, minima and saddles relaxed again with 231 atoms): 3.5 min on 16 vCPUs (Intel Xeon)."]}}